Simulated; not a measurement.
{"formula": "CrSi2", "space_group": "P6_222", "property": "core-level shift in X-ray photoemission", "of": {"line": "Cr 2p", "reference": "chromium, in space group 229"}, "method": {"name": "r²SCAN without spin–orbit coupling, with a core electron taken out of one atom in a supercell of 72 atoms, and the valence electrons relaxed (ΔSCF). Our own script subtracts the reference crystal's result", "program": "VASP 6.6.1, with our DFT code and pydefect 0.10.1 for a charged supercell's images", "known_error": "In our tests on 31 lines of mostly covalent crystals with a gap and no oxygen or halogen, it missed the measured shifts by 0.3 eV on average, usually too high, and by about 0.9 in diamond, AlN and ZnS, while in ionic oxides most shifts were about 1 eV too high."}, "notes": ["The hole leaves the supercell charged. The screening part includes a correction of +0.07 eV for its periodic images, with the electrons' permittivity of 23.8 to 28.3 that our DFT code gives in r²SCAN.", "Counted from the valence band's top, as the known error's measurements of such crystals are too, a shift tells as much of that top as of the atom's charge. Counted from the Fermi level, as most spectra are, the line would lie higher by up to that top's real distance from the conduction band. The top is r²SCAN's, whose error differs between kinds of state, so a small shift between two crystals with unlike tops may be the functional's.", "A positive shift is a higher binding energy than the reference's. The initial-state part is from the level's depth in the ground state, and the screening part is positive where the hole is screened less well than in the reference. Satellites, vibrations and surfaces are left out.", "The level's depth is from the crystal's own cell, and the screening part from two runs of the supercell with the same settings, with the hole and without. There the hole's atom is a species of its own, and the others may have softer PAW files.", "The reference was calculated at its measured structure.", "The remaining notes are on the crystal's structure and ground state.", "A real form can lie above another if it is made at high pressure or temperature. DFT can also misrank two forms, as r²SCAN puts rutile above anatase, and hcp Co above bcc.", "r²SCAN puts the magnetic metals Cr, Fe and Co too low in energy beside many of their compounds, so one that has been made can seem unstable, most of all where that element is among its competing phases.", "In an intermetallic compound, boride, carbide or silicide of a transition metal, the gap in r²SCAN can be too wide as well as too narrow."], "caution": "The crystal's structure or ground state is in some doubt; see the notes after the results.", "structure": {"cell": {"a": 4.365, "c": 6.314}, "sites": [["Cr", "3c", 0.5, 0, 0], ["Si", "6i", 0.1662, 0.3324, 0]], "relaxed_in": "r²SCAN", "starting_structure": "a measured one from the Crystallography Open Database"}, "values": {"binding_energy_from_the_valence_band_top_eV": 574.01, "binding_energy_shift_eV": -0.25, "initial_state_part_eV": -0.44, "screening_part_eV": 0.19, "counted_from": "the valence band's top", "reference_counted_from": "the Fermi level"}, "ground_state": {"method": "r²SCAN", "program": "our DFT code", "energy_above_hull_meV_per_atom": 21, "magnetic_order": "none"}, "notes_on_the_results": {"notes": ["The remaining notes are on the crystal's structure and ground state.", "The crystal lies 21 meV per atom above another structure of this formula, one from the Materials Project in space group I4/mmm."]}, "run_times": {"this_property": ["Our DFT code, r²SCAN DFPT permittivity and Born charges with their ground state (9 atoms, 384 k-points, further k-points of its own for the field's response): 17 s on 16 vCPUs (AMD EPYC).", "pydefect, image-charge correction: 2 s on 4 vCPUs (Intel Xeon).", "Its runs, timed or not, include those on its reference."]}}